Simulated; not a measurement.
{"formula": "Bi2Si3O9", "space_group": "P6_3/m", "property": "point defect", "of": {"defect": "interstitial O"}, "method": {"name": "DD-RSH-CAM supercell at one k-point, with the atoms held where r²SCAN left them after a search in PBEsol, and corrected for its size", "program": "VASP 6.6.1, with our DFT code for the band gap and the permittivities, and pydefect 0.10.1 for the correction", "known_error": "This sort of defect wasn't checked systematically, but donors' levels deeper than 0.1 eV were 0.4 eV from measured ones on average, and anion vacancies' 0.2 eV."}, "notes": ["Charges from 0 to −2 were calculated, in a supercell of 84 atoms whose images lie 9.5 Å apart. There, at one mean-value k-point, away from Γ, VASP relaxed eleven defect structures with PBEsol, and then, with r²SCAN, the best at each charge that the defect held. A relaxation stops, often at its first step in the second functional, once it is predicted to gain under 4 meV more in the first or 8 meV in the second, and that gain is counted. One that runs out of steps may have up to 50 meV left. The size correction (after Kumagai and Oba) uses a static permittivity of 7.3 to 11.1 by axis.", "VASP then ran DD-RSH-CAM on four of the defect's structures and on the perfect cell, with the atoms held. Those are the states that were stable in r²SCAN or might become so, and the hybrid hasn't tested any other charge. The valence-band top is the perfect cell's highest level, moved by r²SCAN's step from its k-point to the true top, and the gap of 6.6 eV is DD-RSH-CAM's by our DFT code. These values leave out spin–orbit coupling, which narrows the ground state's gap by 0.31 eV. DD-RSH-CAM's share of exact exchange falls from 100% at short range to 30% at long range, which is the inverse of the crystal's electronic permittivity, and is half way between at 0.4 Å.", "Each charge's spin was chosen at a k-point that splits degenerate levels, and in PBEsol unless another came close there, so a higher one may be the true one. Only its likeliest places were calculated, so a lower one may have been missed. Only the nearest neighbours are listed, so longer bonds may be left out.", "In our tests on nine oxides of Zn, Cd or main-group metals, DD-RSH-CAM's gap was always wider than the measured one, by 0.7 eV on average. So this gap may be too wide, and levels may lie nearer one edge or both than is given.", "The remaining notes are on the crystal's structure and ground state.", "With spin–orbit coupling a gap in r²SCAN is usually too narrow, so it needn't be nearer the real one than the gap without."], "caution": "Some of these results are doubtful; see the notes after them.", "structure": {"cell": {"a": 6.844, "c": 9.51}, "sites": [["Bi", "4f", "1/3", "2/3", 0.0252], ["Si", "6h", 0.2793, 0.0653, 0.25], ["O", "6h", 0.0565, 0.8102, 0.25], ["O", "12i", 0.0787, 0.6632, 0.6086]], "relaxed_in": "r²SCAN", "starting_structure": "a calculated one from the Materials Project"}, "values": {"host_band_gap_eV": 6.63, "stable_charges": [0, -1, -2], "further_charges_may_be_stable": true, "transition_levels": [{"charges": "0/-1", "above_valence_band_eV": 2.5, "below_conduction_band_eV": 4.13}, {"charges": "-1/-2", "above_valence_band_eV": 3.75, "below_conduction_band_eV": 2.89}]}, "ground_state": {"method": "r²SCAN", "program": "our DFT code", "energy_above_hull_meV_per_atom": 3, "magnetic_order": "none"}, "notes_on_the_results": {"notes": ["As the Fermi level rises through the gap, the defect's charge goes from 0 to −1, then −2. (0/−1) lies 2.50 eV above the valence-band top and 4.13 eV below the conduction-band bottom. (−1/−2) lies 3.75 eV above the valence-band top and 2.89 eV below the conduction-band bottom. No positive state was found to be stable in the gap.", "Counting from the valence-band top, the study from r²SCAN's energies, in HSE06's gap of 5.1 eV, has (0/−1) unsettled at 1.63 eV; (−1/−2) at 2.69 eV. That puts (−1/−2) 2.40 eV below HSE06's conduction-band bottom. That study's energy at a charge of −1 isn't plain r²SCAN's, whose self-interaction tends to spread a carrier. The trapped hole's energy is taken from its orbital, as calculated in the same structure without that carrier.", "At a charge of −2, it has 3 Si at 1.83 Å. At a charge of −1, with one unpaired electron and 49% of the atoms' spin on one O, it has 2 Bi at 2.11 Å. At a charge of 0, it has 2 Bi at 2.09 Å.", "With self-interaction taken out, the study in r²SCAN traps a hole 2.69 eV from the valence-band top, at a charge of −1. Methods can differ by half an eV or more on such a carrier, even on one structure.", "No run was made at a positive charge, since the search stops where PBEsol shows no level of the defect's own for more holes, so such a state isn't ruled out.", "The remaining notes are on the crystal's structure and ground state.", "Without spin–orbit coupling, a wide gap in r²SCAN of an oxide of Bi is typically within about 10% of the measured edge of absorption."]}, "run_times": {"this_property": ["Our DFT code, r²SCAN DFPT permittivity and Born charges with their ground state (28 atoms, 48 k-points, further k-points of its own for the field's response): 19 s on 16 vCPUs (AMD EPYC).", "Our DFT code, RPA@r²SCAN dielectric matrix at one q-point with its ground state (28 atoms, 4 k-points, 1,609 empty bands, 150 eV screening cutoff): 52 s on 16 vCPUs (AMD EPYC).", "Our DFT code, DD-RSH-CAM single point (28 atoms, 18 k-points): 55 s on 16 vCPUs (AMD EPYC).", "Our DFT code, r²SCAN single point (28 atoms, 48 k-points): 11 s on 4 vCPUs (AMD EPYC).", "Our DFT code, r²SCAN single point (28 atoms, 144 k-points): 8 s on 16 vCPUs (AMD EPYC).", "Our DFT code, HSE06 single point (28 atoms, 18 k-points): 41 s on 16 vCPUs (AMD EPYC).", "Our DFT code, r²SCAN single point with band energies (28 atoms, 75 k-points, bands at 4 k-points): 20 s on 4 vCPUs (AMD EPYC).", "Our DFT code, r²SCAN DFPT Γ-point phonons, permittivity and Born charges with their ground state (28 atoms, 48 k-points, further k-points of its own for the field's response): 85 s on 16 vCPUs (Intel Xeon).", "pydefect, finite-size charge corrections, 16 runs: 2 to 5 s each on 4 vCPUs, summing to 45 s.", "Its runs, timed or not, include those on the perfect crystal, and the semilocal search for the defect's structures."]}}